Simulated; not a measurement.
{"material": "amorphous Ta₇₆Mo₁₉Ni₅", "nominal_atomic_percent": {"Mo": 19.0, "Ni": 5.0, "Ta": 76.0}, "how_its_cells_were_made": "The learned potential PET-MAD-S 1.6 cooled 6 melts of about 100 atoms (starting temperature 2700 to 3100 K) at 21 to 72 K/ps, with its pressure corrected to DFT's, to 45% of their starting temperature, and then to 300 K in a few ps. VASP, in r²SCAN at one k-point, without spin, then relaxed each glass's atoms and volume at 0 K. So fast a quench leaves more disorder than a real glass has, and the composition may really crystallise or unmix.", "cell": "Number 6 of 6. One cell's values scatter about the glass's.", "atoms_in_the_cell": {"Mo": 19, "Ni": 5, "Ta": 76}, "structure": {"method": "A learned potential's quench, relaxed in r²SCAN by VASP.", "cubic_cell_side_angstrom": 12.099, "positions_angstrom": {"Mo": [[9.92, 9.23, 11.53], [3.17, 5.11, 0.45], [5.06, 0.68, 6.29], [5.45, 9.76, 0.89], [5.5, 0.65, 11.17], [10.23, 11.98, 2.94], [11.44, 7.62, 6.01], [4.28, 10.35, 10.64], [0.15, 8.3, 11.02], [4.24, 9.5, 7.91], [1.93, 10.54, 9.03], [5.51, 4.19, 8.29], [11.61, 1.8, 6.84], [10.19, 4.63, 2.36], [6.56, 10.66, 8.75], [0.76, 4.78, 1.3], [10.73, 7.5, 3.25], [6.62, 7.93, 7.36], [8.03, 1.76, 11.54]], "Ni": [[2.48, 3.2, 10.61], [4.15, 11.95, 8.66], [5.58, 5.85, 11.6], [10.19, 12.07, 5.52], [10.74, 11.74, 8.01]], "Ta": [[1.18, 8.64, 4.32], [7.72, 1.24, 4.28], [0.43, 2.1, 11.55], [9.96, 6.32, 10.37], [8.11, 10.67, 4.34], [11.75, 9.79, 1.67], [8.86, 9.3, 2.02], [3.26, 6.92, 3.05], [4.06, 6.56, 7.6], [11.28, 3.95, 9.08], [4.22, 12.09, 1.29], [1.21, 0.06, 1.34], [10.09, 1.59, 9.66], [1.88, 8.42, 7.12], [2.19, 9.97, 0.05], [7.63, 3.9, 3.64], [2.19, 5.93, 5.64], [7.93, 4.61, 0.41], [0.31, 10.67, 6.7], [10.68, 9.82, 4.47], [2.73, 0.51, 10.96], [1.22, 7.44, 1.24], [6.81, 1.37, 9.07], [8.3, 8.49, 9.49], [3.06, 10.75, 5.61], [10.35, 6.87, 0.82], [5.46, 8.14, 10.03], [5.53, 3.38, 11.13], [3.79, 3.43, 6.07], [0.62, 6.4, 8.46], [8.37, 3.86, 9.53], [1.19, 2.97, 5.03], [6.59, 2.72, 6.43], [12.03, 11.22, 10.67], [0.29, 5.43, 3.78], [4.07, 7.63, 0.45], [3.98, 2.21, 8.81], [2.57, 8.01, 9.96], [9.59, 5.52, 4.93], [1.79, 3.79, 7.93], [0.56, 12.0, 4.21], [2.28, 0.98, 6.73], [0.18, 2.38, 2.31], [2.93, 1.07, 3.79], [2.92, 10.02, 2.78], [6.95, 6.01, 9.55], [2.92, 4.19, 3.3], [9.19, 2.19, 1.9], [6.35, 2.23, 1.53], [5.23, 5.7, 4.73], [7.51, 11.82, 1.74], [9.57, 6.44, 7.7], [10.19, 0.1, 0.3], [11.67, 4.72, 6.42], [0.65, 5.47, 11.0], [5.34, 11.44, 3.72], [9.15, 11.2, 9.68], [0.87, 1.25, 8.99], [7.24, 5.44, 6.58], [11.15, 8.87, 8.75], [10.48, 2.6, 4.47], [9.25, 3.27, 6.89], [8.18, 7.97, 5.03], [8.36, 0.39, 7.03], [3.59, 5.4, 9.97], [7.32, 10.5, 11.4], [3.22, 2.51, 1.03], [5.45, 5.06, 1.92], [7.35, 7.56, 0.15], [9.13, 9.71, 7.01], [4.18, 8.31, 5.27], [6.21, 10.31, 6.13], [7.99, 6.47, 2.67], [10.41, 3.66, 11.82], [5.16, 2.6, 3.84], [5.98, 8.4, 3.05]]}}, "density": {"method": "The volume that VASP's r²SCAN gave after the learned potential's quench.", "known_error": "Against 31 measured amorphous metals it was 3% high on average, and its root-mean-square error in a change was 9%.", "g_per_cm3": 14.9}, "resistivity": {"method": "Calculated by the Kubo–Greenwood formula, in r²SCAN without spin, by our plane-wave PAW DFT code, at 500 eV on a shifted 3×3×3 mesh. The formula's delta function is broadened to a half-width of 0.1 eV at 1/e of its height. The conductivity is averaged over the axes. The structure is VASP's relaxed one, with no thermal motion, so the temperature enters only by the Fermi function. Spin–orbit coupling, localisation beyond the cell, and a real sample's impurities, voids and surfaces are left out.", "known_error": "It narrowly missed our bar on 93 measured amorphous metals with under 40% of Mn, Fe and Co. It was about 10% low on average, and the root-mean-square error of the logarithm was 26% (32% among films), against 53% for one constant. By a split made afterwards, the 71 that are based on transition metals give 21% against 28%, with 83% of clearly different pairs in the right order, where our bar is 85%. All ten that measure over 300 µΩ cm came out at 0.4 to 0.7 of that. Only one of the 93 held nitrogen, and none was a boride or phosphide of an early transition metal.", "cautions": ["Some of these results are doubtful; see the notes after them."], "at_300_k_microohm_cm": 143.0, "at_other_broadenings_microohm_cm": {"0.05 eV": 145.0, "0.2 eV": 137.0, "0.4 eV": 132.0}, "notes_on_the_results": {"cautions": ["In this cell, the program found no broadening at which the conductivity is level at 300 K.", "Among the checked alloys that were calculated at 100 to 200 µΩ cm, one constant did as well as this method (22%), so a small difference from another such alloy may not be real."]}}, "density_of_states": {"method": "Our sums over the same levels, in r²SCAN without spin, by our plane-wave PAW DFT code, each broadened by exp(−x²/s²) with s = 0.15 eV, and counting both spins.", "known_error": "It wasn't checked against measurements. A measured Sommerfeld coefficient is larger than the bare one, by the electrons' coupling to vibrations and spins.", "at_the_fermi_level_per_ev_and_atom": 0.81}, "run_times": ["r²SCAN ground state and Kubo–Greenwood sums in our DFT code (100 atoms): 401 s on 16 vCPUs (AMD EPYC)."]}